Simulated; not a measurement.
{"formula": "MgSnF6", "space_group": "R-3", "property": "Seebeck coefficient against doping and temperature", "of": {"carriers": "electrons"}, "method": {"name": "Boltzmann equation at a constant relaxation time, on HSE06's bands with spin–orbit coupling, as our own script fitted them to its levels and r²SCAN's", "program": "The DFT code and BoltzTraP2 26.3.1", "known_error": "In our only tests with gaps over 1 eV in r²SCAN, on three oxides and TiCoSb, whose gaps reach 2.2 eV, it fell short of all 14 measured coefficients, typically by a third."}, "notes": ["BoltzTraP2 interpolated the bands from 91 k-points that symmetry leaves distinct, and misses further points near the edges by about 1 meV.", "Each mass is that of one parabolic band with as many electrons and the same conductivity or Seebeck coefficient.", "The values without an axis are for grains of all orientations side by side.", "While one sign of carrier conducts, the coefficient depends on how the relaxation time changes with energy, and not on its length. The second set of values has scattering in proportion to the density of states, which in doped crystals missed measurements by more, nearly always falling short, and sometimes had the wrong sign.", "The highest power factor is sought among the dopings of 10¹⁷ to 10²¹ per cm³ that give the coefficient the carriers' own sign, and leave the Fermi level within 0.5 eV of the gap.", "Doping only moves the Fermi level in the static crystal's bands, which is crude at 10²¹ per cm³. Phonon drag and polarons are left out, and whether the crystal can be so doped or so heated isn't calculated.", "The remaining notes are on the crystal's structure and ground state.", "The gap of a halide in r²SCAN is typically 25 to 35% too narrow, by our tests."], "caution": "Some of these results are doubtful; see the notes after them.", "values": {"net_doping_per_cm3": [1e+18, 1e+19, 1e+20, 1e+21], "seebeck_coefficient_microvolt_per_K": {"300 K": [-438, -245, -87, null], "600 K": [-528, -332, -150, -41], "900 K": [-582, -384, -196, -60]}, "seebeck_coefficient_with_scattering_by_density_of_states_microvolt_per_K": {"300 K": [-388, -200, -58, null], "600 K": [-479, -284, -110, -17], "900 K": [-531, -334, -150, -27]}, "seebeck_coefficient_by_axis_microvolt_per_K": {"a": {"300 K": [-438, -245, -87, null], "600 K": [-528, -332, -150, -41], "900 K": [-582, -384, -196, -60]}, "c": {"300 K": [-438, -245, -87, null], "600 K": [-528, -332, -150, -41], "900 K": [-582, -384, -196, -61]}}, "conductivity_over_relaxation_time_1e18_per_ohm_m_s": {"300 K": [0.043, 0.43, 4.1, null], "600 K": [0.041, 0.41, 4.0, 34], "900 K": [0.04, 0.4, 3.9, 33]}, "conductivity_over_relaxation_time_by_axis_1e18_per_ohm_m_s": {"a": {"300 K": [0.042, 0.41, 4.0, null], "600 K": [0.04, 0.4, 3.9, 33], "900 K": [0.039, 0.39, 3.8, 32]}, "c": {"300 K": [0.045, 0.45, 4.3, null], "600 K": [0.044, 0.43, 4.2, 36], "900 K": [0.042, 0.42, 4.1, 35]}}, "fermi_level_above_the_conduction_band_bottom_eV": {"300 K": [-0.07, 0.0, 0.11, null], "600 K": [-0.19, -0.06, 0.09, 0.5], "900 K": [-0.33, -0.15, 0.06, 0.49]}, "conductivity_mass_in_electron_masses": {"300 K": [0.66, 0.66, 0.68, null], "600 K": [0.68, 0.68, 0.7, 0.83], "900 K": [0.7, 0.7, 0.72, 0.84]}, "seebeck_mass_in_electron_masses": {"300 K": [0.65, 0.65, 0.66, null], "600 K": [0.65, 0.66, 0.66, 0.69], "900 K": [0.66, 0.66, 0.67, 0.68]}, "highest_power_factor_over_relaxation_time_1e10_W_per_m_K2_s": {"300 K": 3.3, "600 K": 9.2, "900 K": 16}, "doping_at_that_power_factor_per_cm3": {"300 K": 5e+19, "600 K": 1e+20, "900 K": 2e+20}, "seebeck_coefficient_at_that_power_factor_microvolt_per_K": {"300 K": -131, "600 K": -135, "900 K": -138}, "gap_of_these_bands_eV": 7.79}, "structure": {"cell": {"a": 5.194, "c": 13.744}, "sites": [["Mg", "3a", 0, 0, 0], ["Sn", "3b", 0, 0, 0.5], ["F", "18f", -0.0006, 0.3875, 0.7503]], "relaxed_in": "r²SCAN", "starting_structure": "a calculated one from the Materials Project"}, "ground_state": {"method": "r²SCAN", "program": "dft", "energy_above_hull_meV_per_atom": 0, "magnetic_order": "none"}, "notes_on_the_results": {"notes": ["The bands are r²SCAN's, corrected by a fit to HSE06's own levels at 53 k-points. Near the edges the fit misses a point that is left out of it by about 4 meV, on average.", "The bands have a gap of 7.79 eV, against a gap of 6.31 eV in r²SCAN with spin–orbit coupling.", "Within 0.3 eV of their bottom, the conduction bands have minima at Γ (one valley).", "A null Seebeck coefficient at one doping is where the Fermi level would lie over 0.5 eV beyond the gap, which wasn't calculated.", "The remaining notes are on the crystal's structure and ground state.", "Learned potentials relaxed some other structures of this formula and put them higher, and DFT didn't calculate them, so one may still be lower."]}, "run_times": {"this_property": ["r²SCAN+SOC single point with band energies, 2 runs (8 atoms, 98 k-points): 8 s (bands at 60 k-points) and 8 s (bands at 52 k-points) on 16 vCPUs (AMD EPYC).", "r²SCAN+SOC single point with band energies, 2 runs (8 atoms, 98 k-points): 11 s (bands at 3 k-points) and 12 s (bands at 14 k-points) on 4 vCPUs (Intel Xeon).", "Gaussian-process model of a hybrid's correction to the bands, 3 runs: 1 to 2 s each on 4 vCPUs (Intel Xeon), summing to 5 s.", "HSE06+SOC single point with band energies, 2 runs (8 atoms, 4×4×4 k-mesh, light settings): 57 s (bands at 22 k-points) and 60 s (bands at 17 k-points) on 16 vCPUs (AMD EPYC).", "BoltzTraP2, band interpolation and Boltzmann transport (8 atoms, 12 bands, 91 irreducible k-points): 9 s on 4 vCPUs (Intel Xeon).", "BoltzTraP2, band interpolation and search for valleys (8 atoms, 12 bands, 91 irreducible k-points): 3 s on 4 vCPUs (Intel Xeon).", "Together these used 38 vCPU-minutes."]}}